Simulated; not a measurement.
{"formula": "LiC5H3O4N2·H2O", "space_group": "P1", "property": "piezoelectric response", "method": {"name": "r²SCAN+rVV10, from the Berry phases and stresses of strained cells, the Born charges and the vibrations at Γ, at 0 K, with the response to a field in r²SCAN", "program": "dft", "known_error": "In our tests of r²SCAN on three crystals like wurtzite, d₃₃ was 2 to 20% from the measured one, and a soft crystal's coefficients, or those whose electrons' and atoms' parts largely cancel, can be much further off."}, "notes": ["The H nuclei's zero-point motion is left out, and can change the response greatly where a hydrogen bond is short or a group of atoms turns easily.", "The coefficients are the independent ones of one domain, in Voigt's notation, with x along a and y in the plane of a and b. e is for a held strain, and d for a free crystal. Both change sign in the inverted crystal.", "The remaining notes are on the crystal's structure and ground state.", "The gap in r²SCAN+rVV10 is typically 20 to 30% too narrow, by our tests."], "values": {"largest_longitudinal_e_C_per_m2": 0.51, "largest_longitudinal_d_pC_per_N": 10.5, "largest_shear_d_pC_per_N": 18.0, "size_of_hydrostatic_d_pC_per_N": 4.7, "largest_longitudinal_g_mV_m_per_N": 283, "largest_thickness_coupling_k2_percent": 6.9, "largest_shear_thickness_coupling_k2_percent": 7.5, "largest_clamped_film_e31f_C_per_m2": 0.44, "largest_harvesting_figure_GPa": 4.6, "e_C_per_m2": {"e11": 0.17, "e12": 0.1, "e13": -0.06, "e14": -0.09, "e15": -0.12, "e16": 0.13, "e21": 0.13, "e22": 0.08, "e23": -0.08, "e24": -0.13, "e25": -0.1, "e26": 0.11, "e31": -0.26, "e32": -0.24, "e33": -0.29, "e34": -0.15, "e35": -0.07, "e36": -0.19}, "d_pC_per_N": null}, "structure": {"cell": {"a": 4.912, "b": 5.221, "c": 6.661, "alpha": 88.79, "beta": 78.18, "gamma": 78.93}, "sites": [["Li", "1a", 0.0007, 0.0003, 0.0029], ["C", "1a", 0.3885, 0.2966, 0.741], ["C", "1a", 0.6463, 0.2141, 0.387], ["C", "1a", 0.7614, 0.5241, 0.6031], ["C", "1a", 0.8115, 0.4026, 0.4173], ["C", "1a", 0.9214, 0.7272, 0.6542], ["O", "1a", 0.1267, 0.7713, 0.5199], ["O", "1a", 0.1964, 0.2592, 0.8818], ["O", "1a", 0.3054, 0.7877, 0.1178], ["O", "1a", 0.6753, 0.0913, 0.2235], ["O", "1a", 0.8339, 0.8317, 0.8277], ["N", "1a", 0.4446, 0.1701, 0.5542], ["N", "1a", 0.5569, 0.4699, 0.7596], ["H", "1a", 0.232, 0.7457, 0.2608], ["H", "1a", 0.3216, 0.0331, 0.5415], ["H", "1a", 0.4466, 0.8915, 0.1306], ["H", "1a", 0.5104, 0.5739, 0.8962], ["H", "1a", 0.9727, 0.4434, 0.2906]], "relaxed_in": "r²SCAN+rVV10", "starting_structure": "a measured one from the Crystallography Open Database"}, "ground_state": {"method": "r²SCAN+rVV10", "program": "dft", "energy_above_hull_meV_per_atom": 84, "magnetic_order": "none"}, "notes_on_the_results": {"notes": ["Elastic constants, with the atoms free and no field: C₁₁ = 58.9, C₁₂ = 36.0, C₁₃ = 23.3, C₂₂ = 40.5, C₂₃ = 24.3, C₃₃ = 71.2, C₄₄ = 19.5, C₅₅ = 19.1 and C₆₆ = 30.0 GPa, among others.", "The longitudinal e is largest in size along (x, y, z) = (−0.71, −0.60, 0.37), at −0.51 C/m². Of that, 0.00 comes from the electrons with the atoms held, and −0.51 from the atoms' shifts.", "A plate's most nearly longitudinal thickness vibration has a coupling k² of up to 6.9%, with the plate's normal along (x, y, z) = (−0.50, −0.69, 0.52). Along it, the static permittivity with the cell held is 4.1, and the stiffness against stretching is 79 GPa. A shear thickness vibration's k² is up to 7.5%, with the normal along (x, y, z) = (0.74, 0.60, 0.31). Its motion is along (x, y, z) = (−0.38, 0.05, 0.92), with an e of 0.31 C/m² in size and a stiffness at zero field of 31.3 GPa. The static permittivity along that normal is 4.2.", "In a film that its substrate holds in the plane, the transverse coefficient e₃₁,f, which is the charge on its faces for a stretch in the plane, is up to 0.44 C/m² in size, with the film's normal along (x, y, z) = (−0.28, −0.11, 0.95). With that normal, e₃₁,f is −0.44 C/m² for a stretch along (x, y, z) = (0.69, 0.67, 0.28), against +0.01 for one across that. Of the −0.44, +0.23 comes from the electrons with the atoms held, and −0.67 from the atoms' shifts. The harvesting figure e₃₁,f²/ε is up to 4.6 GPa, with the normal along (x, y, z) = (−0.15, −0.26, 0.95), where the film's relative permittivity is 4.6.", "The strain coefficients d are too unsure to count one by one, since together they would change by more than a quarter with C₁₁, C₂₂, … C₆₆ each 1 GPa stiffer and the vibrations stiffer by their likely error. Most of that change comes from the elastic constants. The largest longitudinal d is less sensitive, and is 10.5 pC/N in size, with the field along (x, y, z) = (0.63, 0.08, 0.77). A plate's largest voltage coefficient g is less sensitive, and is 283 mV m/N in size, with the field along (x, y, z) = (0.68, −0.04, 0.73). The largest shear coefficient is less sensitive, and is 18.0 pC/N in size, with the field along (x, y, z) = (0.72, 0.59, 0.36). The hydrostatic coefficient, which is the polarisation that an equal pressure on all sides gives, is less sensitive, and is 4.7 pC/N in size."]}, "run_times": {"this_property": ["r²SCAN+rVV10 finite-difference Γ-point phonons with their ground state (18 atoms, 60 k-points): 1.8 min on 16 vCPUs (AMD EPYC).", "r²SCAN DFPT permittivity and Born charges with their ground state (18 atoms, 60 k-points, further k-points of its own for the field's response): 13 s on 16 vCPUs (AMD EPYC).", "r²SCAN+rVV10 single point with Berry-phase polarisation, 13 runs (18 atoms, 100 k-points): 4 to 16 s each on 16 vCPUs, summing to 90 s.", "Together these used 57 vCPU-minutes."]}}